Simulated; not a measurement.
{"formula": "CsK2OCl", "space_group": "P4/mmm", "property": "relaxed structure and formation energy", "method": {"name": "r²SCAN+rVV10", "program": "dft"}, "notes": ["A learned potential took the relaxation's first steps, and DFT finished it. No distortion of lower symmetry was looked for, except any that an order of spins or orbitals brings, so the crystal may be unstable against one.", "The hull is built from a list of measured and predicted phases of these elements, in the same method. Most of those were relaxed by a learned potential and then loosely by DFT, which in a few left the potential's cell as it was.", "The formation energy is relative to bcc Cs, bcc K, O₂ molecules and Cl₂ molecules.", "Our list of phases has no other structure of this formula, so none was compared."], "caution": "Some of these results are doubtful; see the notes after them.", "structure": {"cell": {"a": 5.139, "c": 5.696}, "sites": [["Cs", "1a", 0, 0, 0], ["K", "2e", 0, 0.5, 0.5], ["O", "1b", 0, 0, 0.5], ["Cl", "1c", 0.5, 0.5, 0]], "relaxed_in": "r²SCAN+rVV10", "before_relaxation": {"source": "a calculated one from the Alexandria database", "space_group": "P4/mmm", "cell": {"a": 5.245, "c": 5.893}, "sites": [["Cs", "1a", 0, 0, 0], ["K", "2e", 0, 0.5, 0.5], ["O", "1b", 0, 0, 0.5], ["Cl", "1c", 0.5, 0.5, 0]]}}, "values": {"formation_energy_eV_per_atom": -1.575, "energy_above_hull_meV_per_atom": 90, "cohesive_energy_eV_per_atom": 2.93, "band_gap_eV": 0.83, "gap_is_direct": true, "least_direct_gap_eV": 0.83, "density_g_per_cm3": 2.9, "volume_Å3_per_atom": 30.09, "magnetic_order": "none", "dimensions_of_bonding": 3, "is_polar": false, "nearest_neighbours_Å": {"K–O": 2.57, "Cs–O": 2.85, "Cs–Cl": 3.63}, "neighbours": {"Cs": "2 O at 2.85 Å (180° apart) and 4 Cl at 3.63 Å [CsO₂Cl₄ octahedron]", "K": "2 O at 2.57 Å (180° apart), 4 K at 3.63 Å, 4 Cs at 3.84 Å and 4 Cl at 3.84 Å [KO₂Cl₄ octahedron, uneven bonds, angles 84 to 96°]", "O": "4 K at 2.57 Å and 2 Cs at 2.85 Å", "Cl": "4 Cs at 3.63 Å and 8 K at 3.84 Å"}, "lowest_mixture_of_other_formulas": [{"formula": "K2O", "space_group": "Fm-3m", "share_of_atoms": 0.6, "formation_energy_eV_per_atom": -1.214, "structure_is_from": "the Materials Project"}, {"formula": "CsCl", "space_group": "Pm-3m", "share_of_atoms": 0.4, "formation_energy_eV_per_atom": -2.341, "structure_is_from": "the Materials Project"}], "energy_above_that_mixture_meV_per_atom": 90}, "notes_on_the_results": {"notes": ["No moments survive from a start with parallel spins.", "The band gap is direct, at Γ.", "At its size, the gap in r²SCAN+rVV10 is typically 20 to 40% too narrow, by our tests, and can be under half the real one."], "on_the_method": {"known_error": "On compounds with a large volume per atom in our tests, it missed measured formation enthalpies by 0.06 eV per atom and volumes by 1.7% on average. Its competing phases and elements may have used any of our builds. Put on one zero, their energies agreed within 0.13 meV per atom in nine of ten, but about one magnetic run in fifty ended in another state."}}, "run_times": {"relaxation_and_ground_state": ["The learned potential PET-MAD, first guess at the structure, which DFT may not use (5 atoms): 10 s on 4 vCPUs (AMD EPYC).", "r²SCAN+rVV10 single point, 2 runs (5 atoms): 10 s (64 k-points, spin-polarised) and 11 s (250 k-points) on 4 vCPUs (Intel Xeon).", "r²SCAN+rVV10 relaxation (5 atoms, 128 k-points, 5 steps): 16 s on 4 vCPUs (Intel Xeon).", "r²SCAN+rVV10 single point with band energies, 2 runs (5 atoms, 150 k-points): 7 s (bands at 3 k-points) and 11 s (bands at 98 k-points) on 4 vCPUs (Intel Xeon).", "Together these used 4.3 vCPU-minutes."]}}